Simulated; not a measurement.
{"formula": "DyCu4Ag", "space_group": "F-43m", "property": "optical response and colour of a metal", "method": {"name": "r²SCAN", "program": "our DFT code", "known_error": "In our tests on 21 metals, its reflectance near 633 nm missed the measured one by 4 percentage points in the median, but by 19 to 28 in copper, TiN and AuAl₂, and in an earlier test by 38 in VN."}, "notes": ["The spectrum is that of independent particles, without local fields or spin–orbit coupling. The free electrons' damping isn't calculated, but taken as 0.1 eV. The transitions between bands are smeared by 0.1 eV, and their lifetimes, which would smooth peaks and dips, are left out.", "A reflectance is a flat surface's at normal incidence, and the colour is that of its mirror reflection in daylight. They and ε are means over polarisations. The film is free-standing and has that mean ε, and the sunlight is AM1.5G. The sphere is far smaller than the wavelength, and a value for a range is a mean over photon energy.", "r²SCAN puts the filled d bands of Cu too high, so any transitions from them begin too low, in a true metal by some tenths of an eV. The 4f electrons of Dy are held in the core, so every transition from or to them is missing.", "The lowest plasmon is taken as the first energy at which ε₁ rises through zero with an ε₂ under 2, or under 5 if that zero is sharp. The strongest peak of energy loss can lie far higher. Over 8 eV ε₁ often grazes zero, so the plasmon can be many eV wide, and another zero could have counted. Its energy hasn't been tested against measurement.", "The remaining notes are on the crystal's structure and ground state.", "Dy is calculated as trivalent, with its 4f electrons held in the core, so their moment and levels are left out. Its PAW file is pslibrary's, regenerated with an added f projector that was set by agreement with VASP."], "structure": {"cell": {"a": 7.068}, "sites": [["Dy", "4a", 0, 0, 0], ["Cu", "16e", 0.6239, 0.6239, 0.6239], ["Ag", "4c", 0.25, 0.25, 0.25]], "relaxed_in": "r²SCAN", "starting_structure": "a calculated one from the Materials Project"}, "values": {"unscreened_plasma_energy_of_free_electrons_eV": 3.58, "lowest_plasmon_eV": 10.23, "interband_onset_eV": null, "reflectance_percent": {"450 nm": 52, "550 nm": 62, "633 nm": 58, "650 nm": 56}, "permittivity_at_633_nm": {"ε1": -2.4, "ε2": 23}, "interband_ε2": {"0.5 eV": 163, "0.75 eV": 54, "1 eV": 21, "1.25 eV": 9.4, "1.5 eV": 11, "2 eV": 22, "3 eV": 9.3, "5 eV": 5.8}, "plasmonic_quality_−ε1/ε2_at_633_nm": 0.1, "colour_CIELAB": {"L*": 82, "a*": -5, "b*": 7, "C*": 8}, "sunlight_absorbed_by_an_opaque_piece_percent": 36, "daylight_through_a_10_nm_film_percent": 24, "absorption_of_a_small_sphere_in_water_um2_per_um3": {"400 to 700 nm": 20, "700 to 1350 nm": 7.4}, "mean_interband_ε2_from_800_to_2500_nm": 38}, "ground_state": {"method": "r²SCAN", "program": "our DFT code", "energy_above_hull_meV_per_atom": 0, "magnetic_order_without_4f_moments": "none"}, "notes_on_the_results": {"notes": ["The mean ε₁ first rises through zero at 1.61 eV, but with an ε₂ of 13 that is too damped to count as a plasmon. The lowest zero that is sharp, or has little loss, is the plasmon at 10.23 eV.", "Up to 8 eV, the mean ε₂ of the transitions between bands has local peaks of 22 at 2.0 eV, 9.3 at 4.3 eV and 7.2 at 5.4 eV. It is already over 1 at 0.3 eV, the lowest energy that is looked at, so no onset is given. A clear window, in which it stays under 1 just above the plasmon, is looked for only where the plasmon lies under 5 eV.", "Between 0.5 and 5 eV, a small sphere of it in water absorbs with its most prominent peak at 3.52 eV, where its cross-section for each volume is 48 μm² per μm³ and ε is −1.4 + 7.1i. By 5 eV that cross-section has risen further, to 82. The sphere's plasmon needs ε₁ near −3.5 and a small ε₂."]}, "run_times": {"this_property": ["Our DFT code, r²SCAN single point with independent-particle optics (6 atoms, 9×9×9 k-mesh, 33 empty bands): 14 min on 4 vCPUs (AMD EPYC)."]}}